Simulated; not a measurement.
{"formula": "Ba2AgGaN", "space_group": "P2_1/m", "property": "plasma frequency and Fermi velocity", "method": {"name": "r²SCAN+rVV10", "program": "The DFT code and BoltzTraP2 26.3.1", "known_error": "In our tests on 28 metals, its plasma frequencies missed the measured ones by 13% in the median and were mostly too high, most of all in the magnets Fe and FeSn, at 1.7 and 2.6 times the measured."}, "notes": ["BoltzTraP2 interpolated the bands from 574 irreducible k-points. The sums over the Fermi surface are at 300 K, without spin–orbit coupling. The plasma frequency is Drude's, unscreened. All electrons are taken to have one mean free path λ, which isn't calculated. Correlations that make electrons heavier are left out."], "structure": {"cell": {"a": 7.504, "b": 4.403, "c": 8.779, "beta": 110.75}, "sites": [["Ba", "2e", 0.1807, 0.25, 0.3837], ["Ba", "2e", 0.2012, 0.25, 0.9569], ["Ag", "2e", 0.642, 0.25, 0.3048], ["Ga", "2e", 0.5581, 0.25, 0.7232], ["N", "2e", 0.8227, 0.25, 0.8391]], "relaxed_in": "r²SCAN+rVV10", "starting_structure": "a calculated one from the Alexandria database"}, "values": {"plasma_frequency_eV": 2.65, "rms_fermi_velocity_1e5_m_per_s": 4.27, "resistivity_times_mean_free_path_1e-16_ohm_m2": 33.3, "lowest_plasma_frequency_eV": 1.41, "highest_plasma_frequency_eV": 3.72, "resistivity_times_mean_free_path_along_best_axis_1e-16_ohm_m2": 20.8, "resistivity_times_mean_free_path_along_worst_axis_1e-16_ohm_m2": 75.9}, "ground_state": {"method": "r²SCAN+rVV10", "program": "dft", "energy_above_hull_meV_per_atom": 71, "magnetic_order": "none"}, "notes_on_the_results": {"notes": ["The plasma frequency is 3.72 eV along b, 2.27 at 2° from a and 1.41 at 2° from the normal to the ab plane, with a root mean square of 2.65. On their own k-mesh, these sums have 0.40 states per eV and atom at the Fermi level.", "The resistivity times λ is 20.8 × 10⁻¹⁶ Ω m² along b, 34.6 along a and 75.9 normal to the ab plane, with a harmonic mean of 33.3."]}, "run_times": {"this_property": ["r²SCAN+rVV10 single point with band energies, 5 runs (10 atoms, 180 k-points): from 13 s (bands at 80 k-points) to 26 s (bands at 574 k-points) on 16 vCPUs (AMD EPYC), summing to 1.7 min.", "BoltzTraP2, band interpolation and Boltzmann transport, 3 runs (10 atoms, 5 bands): from 3 s (80 irreducible k-points) to 3 s (574 irreducible k-points) on 4 vCPUs (AMD EPYC), summing to 9 s.", "Together these used 27 vCPU-minutes."]}}